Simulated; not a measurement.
{"formula": "Ba2LaCo2TaO8", "space_group": "P2/m", "property": "refractive index and optical absorption", "method": {"name": "r²SCAN+U by independent particles, moved to HSE06's gap, without excitons, local fields, phonons or spin–orbit coupling", "program": "dft", "known_error": "We have no test on magnets, and in our tests on 54 other crystals with direct gaps over 1.2 eV, it missed the refractive index measured below the gap by 3% on average."}, "notes": ["In a magnet one shift for all transitions is crude, and those within an ion's own shell, which colour many such crystals, are missing. r²SCAN+U misplaces the f levels of La, so the transitions from or to them are unreliable.", "The onsets share the error of HSE06's gap. In our tests on 44 magnetic insulators of 3d metals, HSE06 missed the measured gap, mostly an edge of absorption, by 0.7 eV on average, and was usually too wide.", "The remaining notes are on the crystal's structure and ground state.", "In our tests on oxides, the gap in r²SCAN with a U missed measured ones by 0.5 eV on average, and was about as often too wide as too narrow.", "r²SCAN+U can choose the wrong magnetic order, or give one to a crystal that really has none.", "With a U, an order of the d orbitals can distort a crystal far more than it really does."], "caution": "Some of these results are doubtful; see the notes after them.", "values": {"refractive_index_at_long_wavelengths": 2.15, "electronic_permittivity": 4.64, "refractive_index_at_589_nm": 2.23, "refractive_index_at_589_nm_by_polarisation": {"at 33° from a": 2.21, "along b": 2.23, "at 33° from c": 2.24}, "birefringence_at_long_wavelengths": 0.027, "birefringence_at_589_nm": 0.032, "abbe_number": null, "onset_of_direct_absorption_at_1_per_μm_eV": 3.36, "onset_above_band_gap_eV": 1.8, "onset_of_direct_absorption_at_10_per_μm_eV": 4.41, "direct_absorption_at_589_nm_per_μm": 0.012, "efficiency_of_an_ideal_solar_cell_0.5_μm_thick_by_direct_absorption_percent": 0.9}, "structure": {"cell": {"a": 4.033, "b": 4.026, "c": 11.835, "beta": 90.16}, "sites": [["Ba", "2m", 0.0066, 0, 0.3051], ["La", "1a", 0, 0, 0], ["Co", "2n", 0.4934, 0.5, 0.8459], ["Ta", "1h", 0.5, 0.5, 0.5], ["O", "1f", 0, 0.5, 0.5], ["O", "1g", 0.5, 0, 0.5], ["O", "2m", 0.4975, 0, 0.1308], ["O", "2n", 0.0031, 0.5, 0.8679], ["O", "2n", 0.4951, 0.5, 0.3351]], "relaxed_in": "r²SCAN+U (U = 2.3 eV on Co)", "starting_structure": "a calculated one from the Open Quantum Materials Database"}, "ground_state": {"method": "r²SCAN+U", "program": "dft", "energy_above_hull_meV_per_atom": 16, "magnetic_order": "antiferromagnetic"}, "notes_on_the_results": {"notes": ["Every transition is moved up by 0.69 eV, which makes the least direct gap 1.98 eV, as in HSE06. The band gap in HSE06 is 1.56 eV, and without phonons nothing is absorbed between the two.", "The transition across r²SCAN+U's least direct gap is forbidden or nearly so: its Kane energy 2|p|²/m is under 0.01 eV. The first transition at that point whose mean Kane energy is 1 eV or more lies 2.59 eV higher.", "Direct absorption that is under 1 per μm, but can still matter in a thick piece, begins at the least direct gap of 1.98 eV.", "Some polarisation reaches 1 per μm at 3.34 eV, and at 3.49 eV all of them do, a spread of 0.15 eV.", "Up to 9 eV, the mean ε₂, smoothed, has peaks of 1.1 at 3.8 eV, 3.5 at 5.5 eV and 4.5 at 6.5 eV.", "Light of 589 nm lies above the direct gap, so the index there is the real part of a complex one, which we haven't tested and which can change fast with the wavelength. The mean index rises by 0.0608 from 656 to 486 nm, for an Abbe number of 20.2, which doesn't count, since the crystal absorbs at or near those wavelengths.", "Sunlight (AM1.5G) offers 26.8 mA/cm² above the band gap of 1.56 eV, of which a film 500 nm thick on a mirror, with no reflection at its front, absorbs 0.9. With only the radiative loss of a perfect absorber with that gap, a film's efficiency would be 0.9%. That counts only direct absorption. With so indirect a gap a real film also absorbs with a phonon's help, as silicon does, and could be far more efficient.", "The remaining notes are on the crystal's structure and ground state.", "The crystal's structure is within 0.1 Å of space group P4/mmm.", "The crystal's relaxation began in space group P4/mmm with 14 atoms in the primitive cell, and didn't keep that symmetry."]}, "run_times": {"this_property": ["HSE06 single point with band energies (28 atoms, 18 k-points, bands at 2 k-points, spin-polarised): 9.7 min on 16 vCPUs (Intel Xeon).", "r²SCAN+U single point with independent-particle optics, 2 runs (28 atoms, 100 k-points, spin-polarised): 1.9 min (1 k-point for the optics, 110 empty bands) and 45 min (157 empty bands) on 16 vCPUs (Intel Xeon).", "Together these used 15 vCPU-hours."]}}